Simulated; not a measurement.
{"formula": "ZrNb2Ga", "space_group": "Cmcm", "property": "relaxed structure and formation energy", "method": {"name": "r²SCAN", "program": "dft", "known_error": "On alloys and other crystals with few anions or none in our tests, it missed measured formation enthalpies by 0.05 eV per atom and volumes by 1.5% on average. Its competing phases and elements may have used any of our builds. Put on one zero, their energies agreed within 0.13 meV per atom in nine of ten, but about one magnetic run in fifty ended in another state."}, "notes": ["A learned potential took the relaxation's first steps, and DFT finished it. No distortion of lower symmetry was looked for, except any that an order of spins or orbitals brings, so the crystal may be unstable against one.", "The hull is built from a list of measured and predicted phases of these elements, in the same method. Most of those were relaxed by a learned potential and then loosely by DFT, which in a few left the potential's cell as it was.", "In our tests the cohesive energies of 22 transition metals missed by 0.4 eV per atom on average, and a compound carries its elements' errors in proportion.", "The states at the Fermi level are averaged over about 0.1 eV.", "A label such as Nb1 counts that element's sites, in the structure's order.", "The formation energy is relative to ω-Zr (lower in r²SCAN than its usual form), bcc Nb and α-Ga.", "Our list of phases has no other structure of this formula, so none was compared."], "caution": "Some of these results are doubtful; see the notes after them.", "values": {"formation_energy_eV_per_atom": -0.358, "energy_above_hull_meV_per_atom": 26, "cohesive_energy_eV_per_atom": 5.71, "band_gap_eV": 0.0, "states_at_fermi_level_per_eV_per_atom": 0.86, "unenhanced_sommerfeld_coefficient_mJ_per_K2_per_mol_of_atoms": 2.03, "density_g_per_cm3": 7.7, "volume_Å3_per_atom": 18.69, "magnetic_order": "none", "dimensions_of_bonding": 3, "is_polar": false, "nearest_neighbours_Å": {"Nb–Nb": 2.75, "Nb–Ga": 2.78, "Zr–Ga": 2.82}, "neighbours": {"Zr": "5 Ga (4 at 2.82 and 1 at 2.86 Å), 4 Nb (2 at 3.16 and 2 at 3.51 Å) and 6 Zr (2 at 3.51 and 4 at 3.52 Å)", "Nb1": "10 Nb at 2.75 to 3.51 Å, 2 Ga at 2.89 Å and 2 Zr at 3.16 Å", "Nb2": "10 Nb (8 at 2.75 to 3.09 and 2 at 3.51 Å), 2 Ga at 2.78 Å and 2 Zr at 3.51 Å", "Ga": "4 Nb (2 at 2.78 and 2 at 2.89 Å) and 5 Zr (4 at 2.82 and 1 at 2.86 Å)"}, "shortest_distances_of_other_pairs_Å": {"Ga–Ga": 3.51}, "lowest_mixture_of_other_formulas": [{"formula": "ZrNbGa", "space_group": "I4/mmm", "share_of_atoms": 0.75, "formation_energy_eV_per_atom": -0.512, "structure_is_from": "Alexandria"}, {"formula": "Nb", "share_of_atoms": 0.25}], "energy_above_that_mixture_meV_per_atom": 26}, "structure": {"cell": {"a": 3.513, "b": 20.152, "c": 4.224}, "sites": [["Zr", "4c", 0, 0.1953, 0.25], ["Nb", "4c", 0, 0.5649, 0.25], ["Nb", "4c", 0, 0.9441, 0.25], ["Ga", "4c", 0, 0.3371, 0.25]], "relaxed_in": "r²SCAN", "before_relaxation": {"source": "a calculated one from the Alexandria database", "space_group": "Cmcm", "cell": {"a": 4.222, "b": 20.281, "c": 3.557}, "sites": [["Zr", "4c", 0, 0.1968, 0.25], ["Nb", "4c", 0, 0.5581, 0.25], ["Nb", "4c", 0, 0.9378, 0.25], ["Ga", "4c", 0, 0.337, 0.25]]}}, "notes_on_the_results": {"notes": ["The crystal's relaxation moved far from the starting structure.", "No lower state came from starting with parallel or opposed spins."]}, "run_times": {"relaxation_and_ground_state": ["The learned potential PET-MAD, first guess at the structure, which DFT may not use (8 atoms): 12 s on 4 vCPUs (AMD EPYC).", "r²SCAN single point, 14 runs (8 atoms): from 11 s (240 k-points, light settings) to 29 s (200 k-points, spin-polarised, light settings) on 4 vCPUs, summing to 4.5 min.", "r²SCAN single point, 4 runs (16 atoms, spin-polarised, light settings): from 12 s (100 k-points) to 21 s (120 k-points) on 16 vCPUs (AMD EPYC), summing to 60 s.", "r²SCAN relaxation, 3 runs (8 atoms): from 12 s (336 k-points, 5 steps) to 21 s (270 k-points, 13 steps) on 16 vCPUs (AMD EPYC), summing to 48 s.", "r²SCAN single point with band energies (8 atoms, 384 k-points, bands at 280 k-points): 7 s on 16 vCPUs (AMD EPYC).", "Together these used 49 vCPU-minutes."]}}